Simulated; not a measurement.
{"guest": "As", "face": "Ni(100)", "about": "As in place of Ni, from the face inwards. That bears on whether it gathers at the face of a growing film of Ni, or is buried in it.", "method": "Plane-wave PAW DFT in VASP 6.6.1, with its usual datasets at 450 eV. rev-vdW-DF2 made the structures, from the proposals of the learned potential PET-MAD. RPBE, BEEF-vdW and r²SCAN+rVV10 are single points on those, with all lengths scaled to each one's own lattice. The face is an ideal one, in a small cell with no other defect, and energies are electronic unless they say otherwise. The slab is Ni63, 10.4 Å thick with its lowest 18 atoms held, in a cell of 0.55 nm² by 24 Å. Its k-mesh is 3×3 for structures and 5×5 for energies, which are extrapolated from a Gaussian smearing of 0.2 eV, and have a dipole correction. The slab is a ferromagnet in every run, and rev-vdW-DF2's nonlocal term has its form for spin. Against rev-vdW-DF2's, lengths are +1.8% in RPBE, +1.2% in BEEF-vdW, -0.6% in r²SCAN+rVV10. The guest is counted from AsH3 less 3/2 H2, in the gas, and the atom that it replaces from ferromagnetic solid Ni.", "search": "One Ni atom was replaced in each of 4 of its planes. At each site, PET-MAD relaxed 32 starts up to 1.5 Å off the site, and DFT the lowest one or two that stayed within 2.4 Å of it and left the other atoms on theirs. Any structure in which whole planes of the film had slid was set aside, even if lower, since these values are for the unfaulted film. The guest may be lower between the atoms, on top of the face, or where a neighbour has filled the site, none of which is sought here, and nor is any barrier.", "known_errors": ["Our check against measurements, mostly quoted ones, had only lone atoms in pure metals, with no halogen and only two on a lattice site. It added the interstitials' zero-point energies. For the deepest H's energy against the enthalpy of solution in the bulk, in 14 cases (H), rev-vdW-DF2 was off by a mean 0.11 eV (24% of their mean size), and by 21% in the changes between them, which met our mark. The first figure is 42% in RPBE, 52% in BEEF-vdW and 23% in r²SCAN+rVV10. For the face's state against the deepest, beside the enthalpy of segregation, in 15 cases (C, S, Si and H), rev-vdW-DF2 was off by a mean 0.29 eV (23% of their mean size), and by 56% in the changes between them, which missed our mark. The first figure is 25% in RPBE, 25% in BEEF-vdW and 30% in r²SCAN+rVV10. Those on a lattice site were off by 0.70 eV (50%) and 0.75 eV (79%), against measurements that we had marked beforehand as weak.", "In random samples, the differences between a case's states and tops moved by a mean 0.01 eV (1% of their mean size) and at most 0.10 eV, in 174 cases, with two more k-points each way in rev-vdW-DF2. Lone atoms' formation energies then moved by a mean 0.01 eV (1% of their mean size) and at most 0.14 eV, in 171 cases. The Bader charges' grid wasn't tested.", "Our DFT code, a second code with its own datasets, differed on the energies between states and tops by a mean 0.02 eV (1% of their mean size) and at most 0.14 eV, in 122 cases, and in r²SCAN+rVV10 by a mean 0.02 eV (1% of their mean size) and at most 0.15 eV, in 122 cases. It didn't repeat the formation energies.", "On lattice sites, a larger slab moved those differences in rev-vdW-DF2 by a mean 0.11 eV (13% of their mean size) and at most 0.53 eV, in 18 cases, and the formation energies by a mean 0.09 eV (5% of their mean size) and at most 0.59 eV, in 20 cases.", "Between the atoms, a larger slab moved those differences in rev-vdW-DF2 by a mean 0.08 eV (4% of their mean size) and at most 0.37 eV, in 9 cases, and the formation energies by a mean 0.05 eV (4% of their mean size) and at most 0.20 eV, in 9 cases.", "With three times the starts, on the same potential, 1 of 119 states and 1 of 15 tops were new or over 0.05 eV lower."], "sites": [{"site_under_the_outermost_atoms_Å": 0.0, "the_guest_lies": "in the site", "formation_energy_eV": {"rev-vdW-DF2": -2.58, "RPBE": -1.97, "BEEF-vdW": -2.32, "r²SCAN+rVV10": -2.51, "range": "0.61 eV, 26% of their mean size", "signs": "agree"}, "energy_over_that_at_5.2_Å_eV": {"rev-vdW-DF2": -1.24, "RPBE": -1.17, "BEEF-vdW": -1.14, "r²SCAN+rVV10": -1.42, "range": "0.28 eV, 23% of their mean size", "signs": "agree"}, "in_rev-vdW-DF2": {"move_off_the_site_Å": 0.15, "height_over_the_clean_face's_outermost_atoms_Å": 0.15, "nearest_neighbours_Å": {"Ni": [2.47, 2.47, 2.47, 2.47, 2.54, 2.54, 2.55, 2.55]}, "bader_charge_e": -0.12, "largest_move_of_a_film_atom_Å": 0.03, "change_of_the_cell's_moment_μB": -2.1, "it_and_its_neighbours_Å": "As 0.00 0.00 0.15; Ni 0.00 2.47 0.03; Ni 0.00 -2.47 0.03; Ni -2.47 0.00 0.03; Ni 2.47 0.00 0.03; Ni 1.23 1.23 -1.70; Ni -1.23 1.23 -1.70; Ni 1.23 -1.24 -1.70; Ni -1.23 -1.24 -1.70"}}, {"site_under_the_outermost_atoms_Å": 1.7, "the_guest_lies": "in the site", "formation_energy_eV": {"rev-vdW-DF2": -1.21, "RPBE": -0.68, "BEEF-vdW": -1.06, "r²SCAN+rVV10": -0.9, "range": "0.53 eV, 55% of their mean size", "signs": "agree"}, "energy_over_that_at_5.2_Å_eV": {"rev-vdW-DF2": 0.13, "RPBE": 0.12, "BEEF-vdW": 0.12, "r²SCAN+rVV10": 0.19, "range": "0.07 eV, 50% of their mean size", "signs": "agree"}, "in_rev-vdW-DF2": {"move_off_the_site_Å": 0.04, "height_over_the_clean_face's_outermost_atoms_Å": -1.65, "nearest_neighbours_Å": {"Ni": [2.45, 2.45, 2.45, 2.45, 2.49, 2.49, 2.49, 2.49, 2.52, 2.52, 2.52, 2.52]}, "bader_charge_e": 0.02, "largest_move_of_a_film_atom_Å": 0.05, "change_of_the_cell's_moment_μB": -2.8, "it_and_its_neighbours_Å": "As 0.00 0.00 -1.65; Ni 1.25 -1.25 0.04; Ni -1.25 1.25 0.04; Ni -1.25 -1.25 0.04; Ni 1.25 1.25 0.04; Ni 0.00 -2.49 -1.68; Ni 2.49 0.00 -1.68; Ni -2.49 0.00 -1.68; Ni 0.00 2.49 -1.68; Ni -1.24 -1.24 -3.45; Ni 1.24 -1.24 -3.45; Ni -1.24 1.24 -3.45; Ni 1.24 1.24 -3.45"}}, {"site_under_the_outermost_atoms_Å": 3.4, "the_guest_lies": "in the site", "formation_energy_eV": {"rev-vdW-DF2": -1.31, "RPBE": -0.78, "BEEF-vdW": -1.15, "r²SCAN+rVV10": -1.05, "range": "0.53 eV, 49% of their mean size", "signs": "agree"}, "energy_over_that_at_5.2_Å_eV": {"rev-vdW-DF2": 0.02, "RPBE": 0.02, "BEEF-vdW": 0.02, "r²SCAN+rVV10": 0.03, "range": "0.01 eV, of values near zero", "signs": "too near zero to tell"}, "in_rev-vdW-DF2": {"move_off_the_site_Å": 0.01, "height_over_the_clean_face's_outermost_atoms_Å": -3.44, "nearest_neighbours_Å": {"Ni": [2.48, 2.48, 2.48, 2.48, 2.49, 2.49, 2.49, 2.49, 2.52, 2.52, 2.52, 2.52]}, "bader_charge_e": -0.03, "largest_move_of_a_film_atom_Å": 0.05, "change_of_the_cell's_moment_μB": -2.5, "it_and_its_neighbours_Å": "As 0.00 0.00 -3.44; Ni 0.00 -2.48 -3.43; Ni 2.48 0.00 -3.43; Ni -2.48 0.00 -3.43; Ni 0.00 2.48 -3.43; Ni 1.25 -1.25 -5.21; Ni 1.25 1.25 -5.21; Ni -1.25 -1.25 -5.21; Ni -1.25 1.25 -5.21; Ni 1.24 -1.24 -1.64; Ni -1.24 1.24 -1.64; Ni 1.24 1.24 -1.64; Ni -1.24 -1.24 -1.64"}}, {"site_under_the_outermost_atoms_Å": 5.2, "the_guest_lies": "in the site", "formation_energy_eV": {"rev-vdW-DF2": -1.34, "RPBE": -0.8, "BEEF-vdW": -1.17, "r²SCAN+rVV10": -1.09, "range": "0.54 eV, 49% of their mean size", "signs": "agree"}, "in_rev-vdW-DF2": {"move_off_the_site_Å": 0.02, "height_over_the_clean_face's_outermost_atoms_Å": -5.17, "nearest_neighbours_Å": {"Ni": [2.48, 2.48, 2.48, 2.48, 2.5, 2.5, 2.5, 2.5, 2.5, 2.5, 2.5, 2.5]}, "bader_charge_e": -0.03, "largest_move_of_a_film_atom_Å": 0.05, "change_of_the_cell's_moment_μB": -2.3, "it_and_its_neighbours_Å": "As 0.00 0.00 -5.17; Ni 2.48 0.00 -5.18; Ni 0.00 -2.48 -5.18; Ni 0.00 2.48 -5.18; Ni -2.48 0.00 -5.18; Ni 1.25 -1.25 -3.40; Ni 1.25 1.25 -3.40; Ni -1.25 -1.25 -3.40; Ni -1.25 1.25 -3.40; Ni 1.25 -1.25 -6.95; Ni 1.25 1.25 -6.95; Ni -1.25 -1.25 -6.95; Ni -1.25 1.25 -6.95"}}], "run_times": ["rev-vdW-DF2 single points on a crystal at several volumes in VASP (1 atoms): 356 s on 16 vCPUs (AMD EPYC).", "RPBE single points on a crystal at several volumes in VASP (1 atoms): 41 s on 16 vCPUs (AMD EPYC).", "BEEF-vdW single points on a crystal at several volumes in VASP (1 atoms): 380 s on 16 vCPUs (AMD EPYC).", "r²SCAN+rVV10 single points on a crystal at several volumes in VASP (1 atoms): 106 s on 16 vCPUs (AMD EPYC).", "a search with the learned potential PET-MAD, 5 runs (63 atoms): 46 to 83 s each on 16 vCPUs (AMD EPYC, Intel Xeon).", "rev-vdW-DF2 relaxation of a slab in VASP, with the learned potential PET-MAD choosing the steps, 6 runs (63 atoms): 2,500 to 3,411 s each on 16 vCPUs (AMD EPYC, Intel Xeon).", "rev-vdW-DF2 single point on a slab in VASP, with Bader's charges by critic2, 5 runs (63 atoms): 2,790 to 3,521 s each on 16 vCPUs (AMD EPYC, Intel Xeon).", "RPBE, BEEF-vdW and r²SCAN+rVV10 single points on a slab in VASP, 5 runs (63 atoms): 8,300 to 27,767 s each on 16 vCPUs (AMD EPYC, Intel Xeon).", "a run of VASP, with no result as it stopped with an error: 41,459 s on 16 vCPUs (AMD EPYC).", "rev-vdW-DF2 relaxation of a molecule, and its single points in four functionals, in VASP, 2 runs (2 to 4 atoms): 132 to 254 s each on 16 vCPUs (AMD EPYC)."]}